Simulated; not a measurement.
{"formula": "Mn2NbV3O12", "space_group": "Pm", "property": "a calculation that gave no result", "of": {"calculation": "magnetocrystalline anisotropy", "settings": {"functional": "r2SCAN", "self-consistent": false}}, "method": {"name": "magnetocrystalline anisotropy, for the crystal as relaxed in r²SCAN+U (U = 1.7 eV on Mn and 1 eV on V)", "program": "dft"}, "notes": ["The remaining notes are on the crystal's structure and ground state.", "In our tests on oxides of divalent Mn or Ni, the gap in r²SCAN with a U was mostly too narrow, by up to 1.8 eV.", "r²SCAN+U can choose the wrong magnetic order, or give one to a crystal that really has none."], "caution": "The crystal's structure or ground state is in some doubt; see the notes after the results.", "structure": {"cell": {"a": 6.762, "b": 3.577, "c": 9.171, "beta": 109.07}, "sites": [["Mn", "1a", 0, 0, 0], ["Mn", "1b", 0.4787, 0.5, 0.494], ["Nb", "1a", 0.4461, 0, 0.8162], ["V", "1a", 0.5412, 0, 0.1893], ["V", "1b", 0.0132, 0.5, 0.682], ["V", "1b", 0.9457, 0.5, 0.3061], ["O", "1a", 0.0972, 0, 0.6877], ["O", "1a", 0.3222, 0, 0.0292], ["O", "1a", 0.4471, 0, 0.3357], ["O", "1a", 0.522, 0, 0.6427], ["O", "1a", 0.6888, 0, 0.9784], ["O", "1a", 0.8609, 0, 0.3022], ["O", "1b", 0.0379, 0.5, 0.1577], ["O", "1b", 0.1581, 0.5, 0.4649], ["O", "1b", 0.3397, 0.5, 0.8045], ["O", "1b", 0.6227, 0.5, 0.1969], ["O", "1b", 0.7967, 0.5, 0.5294], ["O", "1b", 0.9412, 0.5, 0.8409]], "relaxed_in": "r²SCAN+U (U = 1.7 eV on Mn and 1 eV on V)", "starting_structure": "a calculated one from the Open Quantum Materials Database"}, "ground_state": {"method": "r²SCAN+U", "program": "dft", "energy_above_hull_meV_per_atom": 22, "magnetic_order": "ferromagnetic", "kind_of_order_is_decided_in_this_method": false}, "notes_on_the_results": {"notes": ["The anisotropy is not settled, since second variation comes out unstable, and self-consistent runs alone aren't made for an order of so low a symmetry. The finest k-mesh has 80 points, with a smearing of 0.05 eV. An unstable response may be the method's fault, or the calculated collinear order may be no minimum.", "The remaining notes are on the crystal's structure and ground state.", "The magnetic order is undecided, since the lowest states are too close to rank with confidence.", "The gap depends on the order: in r²SCAN+U and on the same k-points, another state, with opposed spins and no net moment, has a gap that is 0.24 eV wider."]}, "run_times": {"this_calculation": ["r²SCAN single point with force-theorem magnetic anisotropy, stopped by an error, 3 runs (18 atoms, 50 k-points, spin-polarised): 42 to 78 s each on 16 vCPUs (AMD EPYC), summing to 2.7 min.", "r²SCAN single point (18 atoms, 50 k-points, spin-polarised): 52 s on 4 vCPUs (AMD EPYC).", "r²SCAN single point (18 atoms, 80 k-points, spin-polarised): 25 s on 16 vCPUs (AMD EPYC).", "pymatgen, Ewald sums of magnetic dipoles: 1 s on 4 vCPUs (AMD EPYC).", "Together these used 54 vCPU-minutes."]}}